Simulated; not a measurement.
{"material": "amorphous Si₇₃Al₂₇ oxynitride with 43% N", "family": "silicate glasses and oxynitrides", "design": {"base": "Si", "second": "Al", "second_percent": 27, "third": null, "third_percent": 0, "fourth": null, "fourth_percent": 0, "nitrogen": 43}, "nominal_atomic_percent": {"Al": 10.65, "N": 26.04, "O": 34.51, "Si": 28.8}, "method": "The learned potential PET-MAD-S 1.6 cooled 6 melts of about 104 atoms (starting temperature 3900 to 4300 K) at 85 to 94 K/ps, with its pressure corrected to DFT's, to 45% of their starting temperature, and then to 300 K in a few ps. r²SCAN+rVV10 then relaxed each glass's atoms and volume at 0 K. Springs kept the hot anions from pairing. So fast a quench leaves more disorder than a real glass has, and the composition may really crystallise or unmix. VASP then calculated the cells in r²SCAN+rVV10 at one k-point, without spin. A cell counts as relaxed if no force is over 0.15 eV/Å. A learned potential proposes how the ions follow a strain or a field, and directions in which it slides are pinned. That can leave one cell's modulus a fifth too high. The moduli are Voigt's averages, an upper bound. Neighbours are counted within 1.32 times the cation's usual distance to its three nearest anions, and their means are over the cations. The mean bond length averages each kind of bond's median. The formation energy is from the elements' crystals and molecules, whose runs had their own cutoff and k-meshes, with no correction. The electrons' responses are plain r²SCAN's. The spectrum is of independent electrons on a finer mesh, with the empty bands raised by HSE06's shift. Tauc's line is fitted where α is 30,000 to 200,000 per cm, and no gap is given where it ends well below the cells' lowest transitions. The index is at 633 nm, from ε∞ in a finite field, with that spectrum's dispersion.", "check_against_measurements": {"summary": "Against measurements on dense films and bulk glasses of oxides and oxynitrides, this method's mean error, and its root-mean-square error in a change, were: density 1% low and 5% (45 cases); Young's modulus 18% low and 21% (29 cases); index 1% high and 3% (34 cases); dielectric constant κ 3% low and 37% (76 cases); Tauc gap 13% low and 23% (31 cases, and 1 with no value). Over amorphous materials of all sorts, they were 1% high and 2% for 50 bond lengths, and 1% high and 13% for 53 coordination numbers. No formation energy or thermal conductivity was compared.", "properties": {"density": {"bar": "met", "least_change_taken_as_resolved": "12%"}, "Young's modulus": {"bar": "missed, with an error in a change of 21% (23% among films), against a bar of 11% and 64% for predicting no change", "least_change_taken_as_resolved": "26%"}, "refractive index": {"bar": "missed, with an error in a change of 4.1% among films, against a bar of 3.5% and 19% for predicting no change", "least_change_taken_as_resolved": "7%"}, "dielectric constant κ": {"bar": "missed, with an error in a change of 37% (45% among films), against a bar of 15% and 90% for predicting no change", "least_change_taken_as_resolved": "57%"}, "Tauc gap": {"bar": "missed, with an error in a change of 23%, against a bar of 9% and 39% for predicting no change", "least_change_taken_as_resolved": "26%"}, "mean bond length": {"bar": "missed, with an error in a change of 2.7% among films, against a bar of 2% and 22% for predicting no change", "least_change_taken_as_resolved": "4%"}, "mean coordination number": {"bar": "missed, with an error in a change of 13% (15% among films), against a bar of 10% and 69% for predicting no change", "least_change_taken_as_resolved": "17%"}}}, "density_g_per_cm3": {"mean": 2.874, "standard_error": 0.018, "cells": 6}, "youngs_modulus_gpa": {"mean": 168.263, "standard_error": 4.399, "cells": 6}, "refractive_index": {"mean": 1.774, "standard_error": 0.005, "cells": 4}, "static_dielectric_constant": {"mean": 6.973, "standard_error": 0.119, "cells": 4}, "tauc_gap_ev": {"mean": 5.447, "standard_error": 0.265, "cells": 4}, "mean_coordination": {"mean": 4.094, "standard_error": 0.028, "cells": 6}, "mean_bond_length_angstrom": {"mean": 1.733, "standard_error": 0.004, "cells": 6}, "formation_energy_ev_per_atom": {"mean": -2.122, "standard_error": 0.006, "cells": 6}, "reuss_lower_bound_on_youngs_modulus_gpa": 162.405, "neighbours": {"Al": {"N": {"number": 1.909, "median_distance_angstrom": 1.885}, "O": {"number": 2.439, "median_distance_angstrom": 1.828}}, "N": {"Al": {"number": 0.778, "median_distance_angstrom": 1.885}, "Si": {"number": 2.358, "median_distance_angstrom": 1.726}}, "O": {"Al": {"number": 0.752, "median_distance_angstrom": 1.828}, "Si": {"number": 1.561, "median_distance_angstrom": 1.638}}, "Si": {"N": {"number": 2.134, "median_distance_angstrom": 1.726}, "O": {"number": 1.866, "median_distance_angstrom": 1.638}}}, "spectrum": {"note": "Near and below the gap it includes the defect states that so fast a quench leaves.", "photon_energy_ev": [4.4, 4.9, 5.4, 5.9, 6.4, 6.9, 7.4, 7.9, 8.4], "epsilon_2": [0.002, 0.017, 0.051, 0.164, 0.287, 0.542, 0.914, 1.312, 1.875]}, "notes_on_the_results": {"remarks": ["HSE06's highest filled and lowest empty levels at Γ, which may be a defect's, lie 5.07, 3.81, 4.30, 4.73 eV apart in the cells. It puts the six levels on each side of the gap 0.97 eV further apart, on average, than r²SCAN does.", "Tauc's line is fitted to the cells' mean r²SCAN spectrum of independent electrons, raised by that much, where α is 30,000 to 200,000 cm⁻¹. α first reaches 10,000 cm⁻¹ at 5.50 eV and 100,000 cm⁻¹ at 7.00 eV.", "The cells' own indices are 1.774, 1.784, 1.777, 1.759, and those cells' mean density is 2.863 g/cm³."]}, "run_times": ["melt and quench on the learned potential PET-MAD-S 1.6 (with VASP's single points, to correct its pressure), 6 runs (101 to 104 atoms): 3,342 to 5,488 s each on 4 vCPUs (AMD EPYC, Intel Xeon).", "r²SCAN+rVV10 relaxation in VASP, 6 runs (101 to 104 atoms): 183 to 363 s each on 16 vCPUs (AMD EPYC, Intel Xeon).", "r²SCAN response to a field in VASP, 4 runs (104 atoms): 825 to 1,514 s each on 16 vCPUs (AMD EPYC, Intel Xeon).", "r²SCAN+rVV10 force constants in VASP, 4 runs (104 atoms): 542 to 686 s each on 16 vCPUs (AMD EPYC).", "r²SCAN+rVV10 elastic constants in VASP, 6 runs (101 to 104 atoms): 584 to 873 s each on 16 vCPUs (AMD EPYC).", "HSE06 levels in VASP, 4 runs (104 atoms): 104 to 141 s each on 16 vCPUs (AMD EPYC, Intel Xeon).", "r²SCAN optical spectrum in VASP, 4 runs (104 atoms): 357 to 534 s each on 16 vCPUs (AMD EPYC)."]}